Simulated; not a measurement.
{"formula": "LaAl2", "space_group": "Fd-3m", "property": "the elastic constants, and the bulk, shear and Young's moduli, in a hybrid", "method": {"name": "small strains in a hybrid, starting from the crystal as relaxed in PBE0", "program": "dft", "run_in": "PBE0", "as_run": ["The DFT code strained the relaxed crystal in PBE0. Its stresses are corrected for a coarse k-mesh by runs of r²SCAN. r²SCAN has next to no gap there, so that correction is rough. With unscreened exchange a metal's shear constants may be further off."], "in_general": "The crystal is strained slightly along each independent direction, in the hybrid that relaxed it and its own magnetic order. Each cell's atoms are relaxed on a coarse k-mesh, and r²SCAN's change of stress on a fine one corrects for that, except in a magnetic or correlated insulator, or where a strain nearly closes r²SCAN's gap. The moduli are Hill's means at 0 K. The DFT code relaxes the crystal and each strained cell's atoms, and gives the stresses. Our own scripts combine them and fit the constants.", "caveats": ["Those differ slightly, which adds to the error of any difference between the runs, and can by itself fail a check."]}, "caution": "Some of these results are doubtful; see the notes after them.", "structure": {"origin_choice": 2, "cell": {"a": 8.134}, "sites": [["La", "8a", 0.125, 0.125, 0.125], ["Al", "16d", 0.5, 0.5, 0.5]], "relaxed_in": "PBE0", "starting_structure": "a calculated one from the Materials Project"}, "values": {"bulk_modulus_in_GPa": 71, "shear_modulus_in_GPa": 48, "Young's_modulus_in_GPa": 117}, "notes_on_the_results": {"notes": ["The DFT code strained the relaxed crystal in PBE0. Its stresses are corrected for a coarse k-mesh by runs of r²SCAN. r²SCAN has next to no gap there, so that correction is rough. With unscreened exchange a metal's shear constants may be further off.", "Elastic constants in GPa (atoms relaxed under strains of about 2%): C₁₁ = 152, C₁₂ = 30.0, C₄₄ = 40.9.", "A polycrystal, by Hill's mean: bulk modulus 70.6 GPa, shear modulus 48.0 GPa, Young's modulus 117 GPa, Poisson's ratio 0.22.", "With 216 k-points on the coarse mesh in place of 125, the bulk and shear moduli are 72.0 and 47.2 GPa, and single strains' stiffnesses move by up to 7%.", "Held at the hybrid's lattice and not its own, and with its atoms relaxed, r²SCAN gives a bulk modulus of 70.2 GPa and a shear modulus of 48.4 GPa."], "on_the_method": {"caveats": ["With 216 k-points on the coarse mesh in place of 125, the bulk and shear moduli are 72.0 and 47.2 GPa, and single strains' stiffnesses move by up to 7%."]}}, "run_times": {"this_calculation": ["r²SCAN relaxation in a fixed cell for the elastic constants, 3 runs (6 atoms, 12×12×12 k-mesh): from 5 s (1 step) to 28 s (3 steps) on 16 vCPUs, summing to 53 s.", "PBE0 relaxation in a fixed cell for the elastic constants, 2 runs (6 atoms, 5×5×5 k-mesh): 66 s (3 steps) and 79 s (4 steps) on 16 vCPUs.", "r²SCAN single point for the elastic constants, 4 runs (6 atoms): from 4 s (5×5×5 k-mesh) to 5 s (6×6×6 k-mesh) on 4 vCPUs (Intel Xeon), summing to 18 s.", "r²SCAN single point for the elastic constants, 2 runs (6 atoms, 12×12×12 k-mesh): 6 s each on 16 vCPUs.", "PBE0 single point for the elastic constants, 2 runs (6 atoms, 6×6×6 k-mesh): 49 to 68 s each on 16 vCPUs.", "Together these used 88 vCPU-minutes."]}}